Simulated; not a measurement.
{"material": "amorphous SiO₂/largely crystalline HfO₂ with an oxide layer of 50% Ba and 50% Mg", "family": "dipole layers between amorphous silica and largely crystalline hafnia", "design": {"dopant": "Ba", "codopant": "Mg", "share": 50}, "added_cations_1e14_per_cm2": {"Ba": 3.63, "Mg": 3.63}, "method": "Learned potentials made this structure. NEP89 quenched the two films, and PET-MAD relaxed them, and then, with every mass set to 25 u, melted the middle of the stack at 5000 K, held it at 3200 K for 4.5 ps, cooled it to 1400 K in 9 ps and then to 100 K, and relaxed it. r²SCAN at 500 eV (PAW, Γ point, dipole correction) then relaxed it for up to 12 steps, towards 0.12 eV/Å. Atoms tagged 0 stayed where the potentials put them, and those tagged 2 moved as one body. The undoped stacks' and crystalline oxides' values were calculated beforehand in the DFT code, with the same PAW files. A threshold shift is the vacuum step of a blank, which is the same stack with a layer of HfO₂, less this stack's.", "check_against_measurements": "This method missed its check: for six elements, differences between mean shifts were 0.32 V off, where 0.25 was allowed and predicting no change gives 0.44. That supports a large change's direction, and not its size. The other quantities are unchecked. No measured shift was compared for Ba.", "limits": "There is no silicon channel, gate metal or fixed charge, and the layer was put at the interface by hand. The potentials have no explicit long-range electrostatics. PET-MAD's energies favour large dipoles more than r²SCAN's do, so it probably exaggerates differences between layers. The slab's free faces can set its gap. The melt's height is fixed by an assumed volume for each oxide, which the added thickness mostly repeats.", "note": "This is one small glass. Its step scatters from glass to glass by 0.6 to 1.2 V, depending on the layer, so only the mean of many is a prediction. A state's shares are as the DFT code divides it among the atoms, and another division would give other shares.", "zero_of_the_shifts": "The blank only adds HfO₂ to HfO₂, which should shift nothing, yet its vacuum step lies 0.26 ± 0.05 V from that of the stack with no layer, for an unknown cause. So the zero of these shifts is unsure by about that much, and those from the blank were mostly more negative than the measured ones.", "threshold_shift_of_all_cells_V": {"mean": -0.983, "standard_error": 0.074, "cells": 128, "mean_from_the_stack_with_no_layer": -0.718}, "r2SCAN": {"vacuum_step_hafnia_less_silica_eV": -1.399, "slab_gap_eV": 3.417, "highest_filled_state_shares": {"O": 0.94, "Si": 0.01, "Hf": 0.0, "Ba": 0.02, "Mg": 0.03}, "lowest_empty_state_shares": {"O": 0.45, "Si": 0.0, "Hf": 0.55, "Ba": 0.0, "Mg": 0.0}, "threshold_shift_V": -0.276, "largest_force_left_eV_per_angstrom": 0.106, "dopants": {"Ba": {"effective_coordination_number": 5.08, "oxygen_bond_angstrom": 2.673, "share_of_its_oxygens_on_Si": 0.65, "share_of_its_oxygens_on_Hf": 0.53}, "Mg": {"effective_coordination_number": 3.92, "oxygen_bond_angstrom": 1.967, "share_of_its_oxygens_on_Si": 0.71, "share_of_its_oxygens_on_Hf": 0.29}}, "Si_O_Si_bridges": 40, "oxygens_on_one_Si": 16, "O_O_bonds": 0}, "structure_from_the_learned_potentials": {"cell_angstrom": [10.5, 10.5, 29.0], "elements": "O O O Si O O O Si Si Si O O O O Si O O O O O O O O O O Si Si O O O Si Si O Si O O Si O O O Si Si Si O Si O O Si O O O O O O O O Si O Si O O Si Si O Si O Si Si O Si O O O Hf O O Hf O O Hf O O O Hf O O Hf Hf Hf O O Hf Hf O O O Hf Hf O O O O O O O Hf O Hf Hf Hf O O O O O O O Hf O O Hf O O Hf O Hf O O O Hf Hf O Hf O O O O O O O O Hf Hf O Ba Mg Ba Ba O Mg Mg Ba Mg O O O O O O O", "tags": "1001110110101101100000101001101011100010000010100111001000101100001101112212211111121222211122112122221221111212122211112211211111112121122221211111111111111111", "positions_angstrom": [[7.74, 0.235, 12.18], [8.244, 7.063, 5.183], [1.873, 1.411, 7.002], [4.602, 1.23, 12.796], [1.832, 2.495, 17.272], [2.306, 6.151, 10.223], [1.326, 9.439, 7.272], [6.219, 5.168, 10.346], [9.966, 2.59, 9.662], [7.905, 9.722, 8.479], [8.034, 3.627, 13.96], [9.821, 8.393, 6.462], [6.568, 5.315, 11.935], [0.329, 4.728, 12.526], [4.308, 3.884, 6.392], [10.055, 9.617, 11.795], [3.851, 8.39, 14.202], [9.495, 9.501, 8.808], [7.973, 9.884, 5.268], [5.726, 4.216, 5.668], [7.394, 2.097, 5.536], [3.8, 10.243, 7.497], [0.903, 2.647, 10.352], [7.485, 3.846, 7.585], [7.433, 5.798, 9.467], [7.238, 3.66, 5.972], [0.405, 1.994, 6.752], [9.072, 1.443, 10.367], [3.302, 3.711, 10.492], [1.698, 5.361, 7.738], [5.453, 8.296, 13.895], [2.68, 9.256, 8.119], [5.862, 3.621, 9.974], [3.768, 6.567, 11.01], [9.296, 4.104, 9.502], [7.784, 0.582, 7.598], [1.443, 4.853, 6.208], [3.001, 4.612, 5.697], [5.167, 0.286, 11.575], [8.394, 4.509, 5.194], [8.338, 4.94, 8.443], [3.43, 1.327, 7.392], [1.965, 6.646, 8.678], [0.536, 7.417, 8.735], [6.551, 9.943, 11.454], [4.382, 4.26, 7.996], [3.997, 5.677, 12.419], [0.031, 8.687, 7.864], [7.431, 8.528, 7.44], [2.353, 9.976, 9.575], [3.784, 8.081, 11.295], [6.242, 8.698, 12.499], [0.649, 3.451, 6.115], [0.347, 5.81, 5.405], [7.008, 9.645, 9.878], [4.195, 2.248, 6.305], [9.213, 5.822, 5.72], [9.158, 5.789, 7.347], [6.599, 3.115, 14.332], [9.852, 1.128, 5.872], [4.188, 0.636, 14.282], [0.313, 2.656, 16.678], [8.248, 0.815, 6.044], [3.086, 7.684, 8.059], [8.273, 8.459, 6.025], [10.147, 2.132, 8.147], [5.462, 5.509, 13.143], [4.343, 3.418, 9.372], [3.798, 1.894, 8.864], [9.297, 0.541, 11.74], [5.844, 2.19, 13.197], [4.945, 6.086, 10.006], [9.246, 1.022, 21.541], [5.322, 9.858, 22.242], [4.135, 0.764, 17.324], [4.048, 2.716, 23.439], [5.521, 6.179, 21.929], [8.215, 8.282, 18.458], [7.292, 6.858, 20.953], [9.279, 3.852, 19.17], [2.598, 9.977, 19.276], [7.359, 4.471, 18.582], [8.348, 10.005, 16.463], [2.942, 7.741, 23.186], [4.741, 4.062, 17.603], [1.154, 4.392, 21.746], [5.415, 2.645, 21.899], [7.876, 0.979, 23.077], [0.484, 6.388, 21.729], [8.301, 2.191, 18.538], [2.981, 5.72, 18.688], [3.399, 8.04, 19.494], [2.702, 4.394, 23.048], [3.502, 9.696, 23.634], [9.087, 3.885, 21.253], [5.332, 2.613, 19.696], [0.083, 2.59, 22.006], [1.361, 1.106, 18.765], [6.121, 8.127, 22.731], [6.97, 5.966, 23.426], [3.908, 4.299, 21.403], [6.436, 4.364, 21.522], [0.266, 2.413, 19.849], [8.836, 9.5, 23.039], [1.247, 8.336, 22.276], [7.197, 6.461, 18.983], [10.256, 9.954, 19.389], [4.397, 6.112, 17.241], [8.493, 0.173, 18.227], [8.097, 7.6, 22.6], [5.965, 9.098, 15.238], [9.244, 2.648, 23.558], [3.104, 5.963, 15.751], [1.571, 2.724, 23.611], [1.672, 6.15, 23.49], [1.226, 0.733, 22.07], [1.431, 7.336, 19.957], [4.512, 0.634, 19.284], [6.475, 0.602, 18.372], [9.433, 5.945, 19.276], [10.333, 9.829, 21.477], [3.975, 7.769, 21.527], [0.552, 7.622, 17.072], [4.07, 9.938, 15.853], [6.259, 0.036, 23.817], [6.441, 2.715, 17.856], [5.032, 9.379, 20.058], [3.828, 8.12, 17.47], [10.298, 1.157, 17.298], [3.679, 3.972, 19.36], [10.251, 7.731, 18.834], [2.895, 2.157, 19.527], [8.008, 4.292, 22.924], [5.205, 6.391, 19.575], [6.539, 0.917, 21.512], [9.596, 7.921, 21.087], [10.12, 3.919, 17.365], [6.769, 2.731, 23.407], [9.4, 6.025, 22.936], [3.925, 0.919, 21.563], [4.127, 6.007, 23.448], [1.889, 7.634, 15.571], [2.801, 1.115, 23.21], [2.118, 9.643, 15.76], [2.141, 9.481, 12.274], [9.881, 3.301, 13.491], [3.064, 3.268, 15.064], [9.53, 6.768, 12.317], [5.957, 6.761, 14.027], [2.505, 1.486, 10.345], [7.174, 8.471, 16.63], [10.188, 10.38, 14.793], [1.609, 4.259, 11.191], [6.45, 2.569, 15.87], [5.434, 4.346, 14.258], [0.394, 2.68, 15.094], [0.733, 7.757, 14.062], [6.341, 6.77, 17.137], [9.977, 1.489, 12.836], [3.156, 1.659, 12.236]]}, "structure_after_r2SCAN": {"cell_angstrom": [10.5, 10.5, 29.0], "elements": "O O O Si O O O Si Si Si O O O O Si O O O O O O O O O O Si Si O O O Si Si O Si O O Si O O O Si Si Si O Si O O Si O O O O O O O O Si O Si O O Si Si O Si O Si Si O Si O O O Hf O O Hf O O Hf O O O Hf O O Hf Hf Hf O O Hf Hf O O O Hf Hf O O O O O O O Hf O Hf Hf Hf O O O O O O O Hf O O Hf O O Hf O Hf O O O Hf Hf O Hf O O O O O O O O Hf Hf O Ba Mg Ba Ba O Mg Mg Ba Mg O O O O O O O", "tags": "1001110110101101100000101001101011100010000010100111001000101100001101112212211111121222211122112122221221111212122211112211211111112121122221211111111111111111", "positions_angstrom": [[7.684, 0.306, 12.157], [8.244, 7.063, 5.183], [1.873, 1.411, 7.002], [4.563, 1.295, 12.68], [1.872, 2.606, 17.028], [2.301, 6.159, 10.217], [1.326, 9.439, 7.272], [6.208, 5.212, 10.315], [9.93, 2.589, 9.647], [7.905, 9.722, 8.479], [8.042, 3.631, 13.711], [9.821, 8.393, 6.462], [6.581, 5.416, 11.892], [0.352, 4.76, 12.451], [4.308, 3.884, 6.392], [9.92, 9.56, 11.696], [3.808, 8.452, 14.091], [9.495, 9.501, 8.808], [7.973, 9.884, 5.268], [5.726, 4.216, 5.668], [7.394, 2.097, 5.536], [3.8, 10.243, 7.497], [0.864, 2.655, 10.337], [7.485, 3.846, 7.585], [7.425, 5.826, 9.431], [7.238, 3.66, 5.972], [0.405, 1.994, 6.752], [9.012, 1.438, 10.305], [3.281, 3.737, 10.455], [1.698, 5.361, 7.738], [5.41, 8.373, 13.798], [2.68, 9.256, 8.119], [5.859, 3.653, 9.982], [3.762, 6.586, 10.992], [9.279, 4.109, 9.51], [7.784, 0.582, 7.598], [1.443, 4.853, 6.208], [3.001, 4.612, 5.697], [5.137, 0.345, 11.472], [8.394, 4.509, 5.194], [8.338, 4.94, 8.443], [3.43, 1.327, 7.392], [1.965, 6.646, 8.678], [0.536, 7.417, 8.735], [6.52, 10.001, 11.401], [4.382, 4.26, 7.996], [4.011, 5.689, 12.39], [0.031, 8.687, 7.864], [7.431, 8.528, 7.44], [2.334, 9.99, 9.557], [3.74, 8.097, 11.281], [6.201, 8.742, 12.407], [0.649, 3.451, 6.115], [0.347, 5.81, 5.405], [7.008, 9.661, 9.858], [4.195, 2.248, 6.305], [9.213, 5.822, 5.72], [9.158, 5.789, 7.347], [6.616, 3.155, 14.161], [9.852, 1.128, 5.872], [4.213, 0.714, 14.167], [0.345, 2.739, 16.454], [8.248, 0.815, 6.044], [3.086, 7.684, 8.059], [8.273, 8.459, 6.025], [10.147, 2.132, 8.147], [5.486, 5.584, 13.105], [4.349, 3.419, 9.37], [3.798, 1.894, 8.864], [9.24, 0.521, 11.664], [5.758, 2.333, 13.017], [4.929, 6.122, 9.968], [9.297, 1.136, 21.292], [5.374, 9.973, 21.993], [4.083, 0.893, 17.16], [4.1, 2.83, 23.191], [5.573, 6.293, 21.68], [8.248, 8.39, 18.253], [7.354, 6.958, 20.714], [9.327, 3.953, 18.921], [2.638, 10.061, 19.06], [7.41, 4.571, 18.345], [8.346, 10.12, 16.279], [2.993, 7.856, 22.937], [4.803, 4.169, 17.369], [1.205, 4.506, 21.498], [5.467, 2.76, 21.65], [7.927, 1.093, 22.828], [0.535, 6.502, 21.48], [8.333, 2.292, 18.325], [3.049, 5.842, 18.432], [3.441, 8.128, 19.251], [2.753, 4.509, 22.8], [3.554, 9.811, 23.386], [9.14, 4.0, 21.008], [5.364, 2.727, 19.465], [0.134, 2.704, 21.757], [1.431, 1.215, 18.525], [6.172, 8.242, 22.482], [7.022, 6.081, 23.178], [3.959, 4.413, 21.155], [6.487, 4.479, 21.273], [0.314, 2.528, 19.6], [8.887, 9.614, 22.791], [1.298, 8.451, 22.028], [7.247, 6.554, 18.75], [10.302, 10.059, 19.153], [4.46, 6.192, 16.974], [8.53, 0.288, 18.031], [8.148, 7.715, 22.352], [5.927, 9.207, 15.109], [9.296, 2.763, 23.31], [3.142, 6.024, 15.517], [1.622, 2.839, 23.362], [1.723, 6.264, 23.241], [1.277, 0.847, 21.822], [1.474, 7.426, 19.72], [4.55, 0.741, 19.086], [6.49, 0.705, 18.155], [9.485, 6.044, 19.027], [10.384, 9.943, 21.229], [4.027, 7.883, 21.279], [0.584, 7.719, 16.858], [4.042, 10.03, 15.743], [6.31, 0.15, 23.568], [6.483, 2.814, 17.646], [5.08, 9.472, 19.813], [3.861, 8.219, 17.21], [10.33, 1.256, 17.089], [3.722, 4.085, 19.113], [10.281, 7.839, 18.61], [2.925, 2.276, 19.318], [8.059, 4.407, 22.676], [5.26, 6.494, 19.346], [6.59, 1.032, 21.264], [9.646, 8.04, 20.841], [10.152, 4.018, 17.113], [6.82, 2.846, 23.158], [9.452, 6.139, 22.688], [3.976, 1.034, 21.314], [4.178, 6.121, 23.199], [1.94, 7.701, 15.375], [2.852, 1.229, 22.961], [2.101, 9.734, 15.58], [2.045, 9.524, 12.164], [9.889, 3.289, 13.301], [2.988, 3.419, 14.716], [9.49, 6.769, 12.274], [5.931, 6.851, 13.984], [2.45, 1.5, 10.29], [7.16, 8.61, 16.478], [10.198, 10.396, 14.674], [1.574, 4.3, 11.086], [6.54, 2.566, 15.675], [5.513, 4.432, 14.223], [0.413, 2.71, 14.874], [0.75, 7.798, 13.894], [6.395, 6.876, 16.919], [10.026, 1.451, 12.699], [3.095, 1.687, 12.155]]}, "run_times": ["melt and quench of 2 cells with the learned potential PET-MAD, 64 runs (160 atoms): 2,010 to 4,848 s each on 4 vCPUs (AMD EPYC, Intel Xeon).", "r²SCAN relaxation, 128 runs (160 atoms): 110 to 1,041 s each on 16 vCPUs (AMD EPYC, Intel Xeon).", "HSE06 single point, 4 runs (160 atoms): 398 to 559 s each on 16 vCPUs (AMD EPYC)."]}